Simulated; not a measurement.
{"formula": "Ti5Re24", "space_group": "I-43m", "property": "orbital make-up of the electronic states", "method": {"name": "r²SCAN, with Löwdin's projections of the states", "program": "our DFT code", "known_error": "In our tests on 61 crystals, our DFT code and VASP agreed within 0.05 eV on a centre and 1 point on a share nine times in ten, but another choice of orbitals often changes a share by 10 to 60% of itself, and typically moves a centre by 0.1 eV, or by 0.3 for an early metal's d and 0.7 for a metal's p."}, "notes": ["Our DFT code projects the states on free atoms' orbitals, made orthogonal by Löwdin's method, and our own script averages over energy, so counts and shares are approximate.", "A shell's centre is the mean energy of the middle 80% of its filled states, over all its element's atoms, and its marks are the means around their 10% and 90% points. Its count includes its share of the bonds, so a formally empty shell has one too.", "Energies are from the Fermi level, and states are counted down to −12 eV, or −17 for Ti 3d. A shell may have gaps between its marks, so its centre is a mean and needn't be a level. Weight in a distant band can pull a mark far out, and the centre too.", "Densities of states are of both spins, and are converged to about 5%, except beside narrow peaks and in dips. Those at the Fermi level are averaged over about 0.1 eV, so beside a steep edge they take in its tail.", "The rest of the states lies in shells that aren't named, such as most elements' outer s, or in no orbital, as between the atoms. Most metals' empty p shells aren't projected on, so their neighbours' counts and shares take in part of that weight.", "These states are calculated without spin–orbit coupling, which would split Re 5d."], "structure": {"cell": {"a": 9.596}, "sites": [["Ti", "2a", 0, 0, 0], ["Ti", "8c", 0.1839, 0.1839, 0.1839], ["Re", "24g", 0.0913, 0.0913, 0.7157], ["Re", "24g", 0.1408, 0.1408, 0.4589]], "relaxed_in": "r²SCAN", "starting_structure": "a measured one from the Crystallography Open Database"}, "values": {"filled_shells": {"Ti 3d": {"electrons_per_atom": 2.8, "centre_eV": -2.24, "lower_mark_eV": -5.2, "upper_mark_eV": -0.4}, "Re 5d": {"electrons_per_atom": 5.9, "centre_eV": -3.41, "lower_mark_eV": -5.8, "upper_mark_eV": -1.0}}, "states_at_the_fermi_level_per_eV_per_atom": 0.87, "mean_states_per_eV_per_atom_in_ranges_from_the_fermi_level": {"−1.5 to 0 eV": 0.69, "−0.3 to 0 eV": 0.58, "0 to 0.3 eV": 1.02, "0 to 1.5 eV": 0.8}, "shares_at_the_fermi_level_percent": {"Re 5d": 74, "Ti 3d": 18, "the rest": 8}, "states_at_the_fermi_level_per_eV_per_atom_of_its_element": {"Ti 3d": 0.92, "Re 5d": 0.78}}, "ground_state": {"method": "r²SCAN", "program": "our DFT code", "energy_above_hull_meV_per_atom": 0, "magnetic_order": "none"}, "notes_on_the_results": {"notes": ["Within 1.5 eV of the Fermi level the density of states, per eV and atom and averaged over about 0.1 eV, is highest (1.10) at +0.25 eV. It stays above half of that from −0.13 to +0.58 eV. Within 1.5 eV of the Fermi level it is lowest (0.41) at −0.25 eV."]}, "run_times": {"this_property": ["Our DFT code, r²SCAN single point with density of states (29 atoms, 6×6×6 k-mesh, 10×10×10 k-mesh for the density of states): 1.7 min on 16 vCPUs (AMD EPYC)."]}}